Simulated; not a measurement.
{"formula": "C14H10N4O4", "space_group": "P-1", "property": "orbital make-up of the electronic states", "method": {"name": "r²SCAN+rVV10, with Löwdin's projections of the states", "program": "our DFT code", "known_error": "In our tests on 61 crystals, our DFT code and VASP agreed within 0.05 eV on a centre and 1 point on a share nine times in ten, but another choice of orbitals often changes a share by 10 to 60% of itself, and typically moves a centre by 0.1 eV, or by 0.3 for an early metal's d and 0.7 for a metal's p."}, "notes": ["Our DFT code projects the states on free atoms' orbitals, made orthogonal by Löwdin's method, and our own script averages over energy, so counts and shares are approximate.", "A shell's centre is the mean energy of the middle 80% of its filled states, over all its element's atoms, and its marks are the means around their 10% and 90% points. Its count includes its share of the bonds, so a formally empty shell has one too.", "Energies are from the valence-band top, and states are counted down to −12 eV. A shell may have gaps between its marks, so its centre is a mean and needn't be a level. Weight in a distant band can pull a mark far out, and the centre too.", "The shares of the highest filled and the lowest empty state are means over any states that are degenerate with them. Those within 0.3 eV can differ, since a flatter band nearby can outweigh that state.", "The rest of the states lies in shells that aren't named, such as most elements' outer s, or in no orbital, as between the atoms.", "The remaining notes are on the crystal's structure and ground state.", "In a crystal of molecules, the gap in r²SCAN+rVV10 was typically 35 to 45% narrower than by G₀W₀ in our tests."], "caution": "Some of these results are doubtful; see the notes after them.", "values": {"filled_shells": {"C 2p": {"electrons_per_atom": 2.6, "centre_eV": -5.19, "lower_mark_eV": -10.3, "upper_mark_eV": -1.4}, "H 1s": {"electrons_per_atom": 0.6, "centre_eV": -6.13, "lower_mark_eV": -10.2, "upper_mark_eV": -3.1}, "O 2p": {"electrons_per_atom": 4.7, "centre_eV": -3.57, "lower_mark_eV": -7.7, "upper_mark_eV": -0.6}, "N 2p": {"electrons_per_atom": 3.5, "centre_eV": -3.65, "lower_mark_eV": -8.0, "upper_mark_eV": -1.3}}, "shares_within_0.3_eV_of_the_valence_band_top_percent": {"O 2p": 89, "C 2p": 5, "N 2p": 1, "H 1s": 1, "the rest": 5}, "shares_within_0.3_eV_of_the_conduction_band_bottom_percent": {"C 2p": 61, "N 2p": 35, "O 2p": 1, "the rest": 3}, "shares_of_the_highest_filled_state_percent": {"O 2p": 90, "C 2p": 5, "the rest": 5}, "shares_of_the_lowest_empty_state_percent": {"C 2p": 60, "N 2p": 34, "O 2p": 2, "the rest": 5}}, "structure": {"cell": {"a": 3.592, "b": 7.503, "c": 12.216, "alpha": 78.19, "beta": 83.83, "gamma": 82.75}, "sites": [["C", "2i", 0.0244, 0.0262, 0.3231], ["C", "2i", 0.0247, 0.2529, 0.7866], ["C", "2i", 0.1179, 0.7079, 0.3184], ["C", "2i", 0.1336, 0.0711, 0.8318], ["C", "2i", 0.1419, 0.8495, 0.3753], ["C", "2i", 0.2497, 0.5243, 0.3666], ["C", "2i", 0.4566, 0.5987, 0.9671], ["H", "2i", 0.0412, 0.142, 0.3621], ["H", "2i", 0.055, 0.3592, 0.8318], ["H", "2i", 0.2475, 0.0322, 0.913], ["H", "2i", 0.2556, 0.8209, 0.4563], ["H", "2i", 0.2291, 0.7399, 0.8349], ["O", "2i", 0.3008, 0.6021, 0.8746], ["O", "2i", 0.4704, 0.269, 0.9994], ["N", "2i", 0.1088, 0.9354, 0.7782], ["N", "2i", 0.3655, 0.3765, 0.405]], "relaxed_in": "r²SCAN+rVV10", "starting_structure": "a measured one from the Crystallography Open Database"}, "ground_state": {"method": "r²SCAN+rVV10", "program": "our DFT code", "energy_above_hull_meV_per_atom": 279, "magnetic_order": "none"}, "notes_on_the_results": {"notes": ["What a shell has below the lowest energy that is counted, as in the 2s bands of N, O and F, is left out, so its count can be short. That limit may run through a band here, so the marks and centres of C 2p and H 1s may depend on it.", "The remaining notes are on the crystal's structure and ground state.", "Its volume ends 5% smaller than in the measured structure from which it began. The calculation leaves out thermal and zero-point expansion."]}, "run_times": {"this_property": ["Our DFT code, r²SCAN+rVV10 single point with density of states (32 atoms, 84 k-points, 640-point k-mesh for the density of states): 46 s on 16 vCPUs (AMD EPYC)."]}}